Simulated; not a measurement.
{"formula": "CuGaTe2", "space_group": "I-42d", "property": "relaxed structure and ground state", "method": {"name": "r²SCAN", "program": "VASP 6.6.1", "in_general": "The crystal is relaxed with density functional theory in VASP, a plane-wave PAW code, using r²SCAN, a meta-GGA functional, with spin. DFT starts from a learned potential's guess (PET-MAD or PET-OMat) where that lies near the starting structure, and from the starting structure too where the guess goes far. A few collinear magnetic orders are tried wherever a moment survives, and the relaxation keeps the starting symmetry unless such an order lowers it. All this is at 0 K, for perfectly ordered crystals, without zero-point energy, spin–orbit coupling, a Hubbard U or long-range dispersion forces. VASP gives the energies, forces and stresses, and our own optimiser moves the atoms and the cell, with the stress corrected for the finite cutoff.", "caveats": ["Spin–orbit coupling, which is left out, may narrow this gap. In our tests on 257 tellurides, pooled over methods from PBE and r²SCAN to hybrids and G₀W₀, it took 0.2 eV off the gap in the median, and up to 0.6."]}, "structure": {"cell": {"a": 6.03, "c": 12.014}, "sites": [["Cu", "4a", 0, 0, 0], ["Ga", "4b", 0, 0, 0.5], ["Te", "8d", 0.2384, 0.25, 0.125]], "relaxed_in": "r²SCAN", "starting_structure": "a calculated one from the Materials Project", "before_relaxation": {"space_group": "I-42d", "cell": {"a": 6.025, "c": 12.025}, "sites": [["Cu", "4a", 0, 0, 0], ["Ga", "4b", 0, 0, 0.5], ["Te", "8d", 0.2386, 0.25, 0.125]]}}, "values": {"volume_Å3_per_atom": 27.31, "density_g_per_cm3": 5.91, "formation_energy_eV_per_atom": -0.347, "cohesive_energy_eV_per_atom": 3.16, "band_gap_eV": 0.71, "least_direct_gap_eV": 0.71, "magnetic_order": "none"}, "measured": ["Measured at an unlisted temperature: a = 5.994 Å and c = 11.910 Å (Hahn et al., Zeitschrift für anorganische und allgemeine Chemie 271, 153, 1953; COD 1542204). The relaxed volume is 2.1% larger. Only the cell is compared, since that entry's coordinates are uncertain."], "notes_on_the_results": {"notes": ["Relaxed CuGaTe₂: space group I-42d, 8 atoms in the primitive cell, 27.31 Å³ per atom, 5.91 g/cm³", "Neighbours: Cu has 4 Te at 2.57 Å [CuTe₄ tetrahedron]. Ga has 4 Te at 2.65 Å [GaTe₄ tetrahedron]. Te has 2 Cu at 2.57 Å and 2 Ga at 2.65 Å.", "Formation energy: −0.347 eV per atom, from fcc Cu (space group Fm-3m), α-Ga (space group Cmce) and trigonal Te (space group P3_121).", "Magnetism: no moments survive from a start with parallel spins.", "Band gap (r²SCAN): 0.71 eV, direct, at Γ. Spin–orbit coupling, which is left out, may narrow this gap. In our tests on 257 tellurides, pooled over methods from PBE and r²SCAN to hybrids and G₀W₀, it took 0.2 eV off the gap in the median, and up to 0.6."]}, "run_times": {"this_calculation": ["VASP, r²SCAN single point, 3 runs (8 atoms): from 2.2 min (3×3×3 k-mesh, spin-polarised, light settings) to 3.7 min (128 k-points) on 4 vCPUs (AMD EPYC), summing to 9.0 min.", "The learned potential PET-OMat, finite-difference Hessian to precondition DFT's relaxation (8 atoms): 15 s on 4 vCPUs (Intel Xeon).", "VASP, r²SCAN relaxation (8 atoms, 75 k-points, 3 steps): 3.7 min on 16 vCPUs (AMD EPYC).", "VASP, r²SCAN single point with band energies (8 atoms, 5×5×5 k-mesh, bands at 83 k-points): 3.0 min on 16 vCPUs (AMD EPYC).", "Together these used 2.4 vCPU-hours."]}}